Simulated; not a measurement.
{"material": "amorphous SiO₂/largely crystalline HfO₂ with an oxide layer of 75% Ba and 25% Mg", "family": "dipole layers between amorphous silica and largely crystalline hafnia", "design": {"dopant": "Ba", "codopant": "Mg", "share": 25}, "added_cations_1e14_per_cm2": {"Ba": 5.44, "Mg": 1.81}, "method": "Learned potentials made this structure. NEP89 quenched the two films, and PET-MAD relaxed them, and then, with every mass set to 25 u, melted the middle of the stack at 5000 K, held it at 3200 K for 4.5 ps, cooled it to 1400 K in 9 ps and then to 100 K, and relaxed it. r²SCAN at 500 eV (PAW, Γ point, dipole correction) then relaxed it for up to 12 steps, towards 0.12 eV/Å. Atoms tagged 0 stayed where the potentials put them, and those tagged 2 moved as one body. The undoped stacks' and crystalline oxides' values were calculated beforehand in the DFT code, with the same PAW files. A threshold shift is the vacuum step of a blank, which is the same stack with a layer of HfO₂, less this stack's.", "check_against_measurements": "This method missed its check: for six elements, differences between mean shifts were 0.32 V off, where 0.25 was allowed and predicting no change gives 0.44. That supports a large change's direction, and not its size. The other quantities are unchecked. No measured shift was compared for Ba.", "limits": "There is no silicon channel, gate metal or fixed charge, and the layer was put at the interface by hand. The potentials have no explicit long-range electrostatics. PET-MAD's energies favour large dipoles more than r²SCAN's do, so it probably exaggerates differences between layers. The slab's free faces can set its gap. The melt's height is fixed by an assumed volume for each oxide, which the added thickness mostly repeats.", "note": "This is one small glass. Its step scatters from glass to glass by 0.6 to 1.2 V, depending on the layer, so only the mean of many is a prediction. A state's shares are as the DFT code divides it among the atoms, and another division would give other shares.", "zero_of_the_shifts": "The blank only adds HfO₂ to HfO₂, which should shift nothing, yet its vacuum step lies 0.26 ± 0.05 V from that of the stack with no layer, for an unknown cause. So the zero of these shifts is unsure by about that much, and those from the blank were mostly more negative than the measured ones.", "threshold_shift_of_all_cells_V": {"mean": -1.314, "standard_error": 0.082, "cells": 126, "mean_from_the_stack_with_no_layer": -1.048}, "r2SCAN": {"vacuum_step_hafnia_less_silica_eV": -0.484, "slab_gap_eV": 4.081, "highest_filled_state_shares": {"O": 0.94, "Si": 0.02, "Hf": 0.0, "Mg": 0.0, "Ba": 0.03}, "lowest_empty_state_shares": {"O": 0.39, "Si": 0.0, "Hf": 0.61, "Mg": 0.0, "Ba": 0.0}, "threshold_shift_V": -1.411, "largest_force_left_eV_per_angstrom": 0.054, "dopants": {"Ba": {"effective_coordination_number": 6.12, "oxygen_bond_angstrom": 2.697, "share_of_its_oxygens_on_Si": 0.65, "share_of_its_oxygens_on_Hf": 0.48}, "Mg": {"effective_coordination_number": 3.96, "oxygen_bond_angstrom": 2.038, "share_of_its_oxygens_on_Si": 0.44, "share_of_its_oxygens_on_Hf": 0.56}}, "Si_O_Si_bridges": 40, "oxygens_on_one_Si": 16, "O_O_bonds": 0}, "structure_from_the_learned_potentials": {"cell_angstrom": [10.5, 10.5, 29.0], "elements": "O O O O Si Si O Si Si Si Si O O Si O O O O Si O O O Si O O O Si Si O Si Si Si Si O O O O Si O O O Si O Si O O O O Si O O O O O O Si Si O Si O O O O O Si O O O O Si O O Hf O O O O O O O O O O O O O O Hf O Hf O Hf O O Hf O O O O O Hf Hf O Hf O O O O O Hf O Hf Hf Hf O Hf O Hf O Hf O O O O O O Hf Hf Hf O Hf O O O Hf Hf Hf O O O O Hf Hf O O O Mg O O O Ba Ba Ba O Ba Ba O Ba O Mg", "tags": "1110011010111111010010010010010001010111011110111000001101001110101001011121111211222112221122121211212122222221122212121212111222121121211211121111111111111111", "positions_angstrom": [[8.192, 3.639, 10.216], [8.838, 0.158, 14.895], [9.362, 4.508, 14.707], [1.158, 9.436, 7.102], [10.282, 9.322, 7.908], [6.768, 4.059, 10.91], [4.455, 7.785, 14.659], [3.871, 9.848, 6.416], [5.053, 3.97, 13.236], [7.702, 5.45, 6.367], [3.864, 0.167, 9.303], [4.632, 7.362, 10.768], [1.787, 3.506, 10.678], [7.942, 9.345, 15.012], [6.96, 8.488, 11.315], [4.044, 4.602, 12.167], [6.388, 6.367, 6.168], [0.456, 1.283, 11.322], [8.786, 3.986, 8.76], [4.925, 8.612, 6.246], [10.301, 4.436, 9.016], [4.45, 1.598, 8.737], [5.206, 7.167, 6.929], [4.967, 2.319, 13.371], [5.641, 7.363, 8.494], [8.546, 9.056, 5.328], [4.959, 9.174, 14.093], [4.771, 2.083, 7.224], [7.656, 3.997, 5.633], [1.182, 4.848, 9.747], [1.164, 9.407, 5.49], [3.706, 4.853, 7.824], [9.131, 0.048, 5.731], [4.606, 5.047, 9.173], [3.899, 6.18, 6.888], [6.666, 4.145, 12.565], [9.299, 10.493, 7.36], [1.944, 2.273, 14.893], [4.349, 0.025, 14.707], [6.668, 5.665, 10.473], [9.624, 7.906, 7.447], [1.044, 10.342, 10.725], [4.592, 9.229, 12.495], [4.813, 1.576, 14.842], [5.046, 9.949, 10.087], [0.422, 7.996, 5.082], [2.507, 0.366, 10.153], [9.124, 5.946, 12.581], [5.42, 6.376, 9.76], [3.931, 3.467, 6.992], [6.352, 2.299, 7.092], [4.395, 0.877, 6.181], [0.125, 0.099, 5.024], [2.744, 9.601, 5.231], [6.182, 1.753, 15.605], [0.989, 2.697, 11.942], [9.46, 7.758, 5.812], [1.024, 9.163, 11.751], [7.792, 2.586, 6.438], [8.871, 6.288, 5.592], [0.274, 9.149, 16.867], [3.462, 2.248, 15.494], [1.067, 6.15, 10.596], [8.246, 1.367, 5.449], [5.44, 8.809, 11.176], [8.867, 2.793, 7.65], [10.256, 3.595, 12.443], [2.251, 5.004, 8.523], [7.91, 5.144, 7.973], [10.176, 5.05, 13.37], [3.472, 9.816, 8.004], [0.088, 9.713, 9.45], [2.207, 2.526, 17.98], [3.412, 9.505, 20.335], [1.529, 9.483, 23.973], [8.742, 4.487, 18.224], [1.134, 0.956, 15.291], [6.608, 9.313, 14.118], [3.502, 5.984, 20.302], [6.771, 5.985, 23.976], [7.57, 9.078, 16.57], [0.386, 6.113, 16.637], [1.843, 7.733, 22.156], [9.586, 9.488, 23.923], [9.583, 5.992, 23.93], [1.406, 3.399, 15.984], [2.894, 2.521, 20.155], [5.624, 0.735, 23.544], [4.374, 4.242, 21.963], [8.216, 5.988, 22.454], [3.093, 7.953, 18.087], [4.178, 7.752, 19.644], [4.373, 0.735, 21.958], [7.099, 4.237, 22.16], [7.423, 6.086, 18.474], [7.098, 0.736, 22.16], [3.511, 3.988, 17.972], [4.329, 5.995, 23.921], [5.856, 0.002, 18.888], [8.447, 5.973, 20.327], [5.628, 4.237, 23.548], [4.313, 0.848, 19.81], [7.098, 7.737, 22.162], [4.364, 4.153, 19.769], [1.847, 0.735, 22.156], [9.626, 0.736, 21.97], [9.585, 2.486, 23.925], [6.772, 9.487, 23.976], [1.844, 4.239, 22.15], [2.961, 9.484, 22.44], [4.33, 9.488, 23.913], [9.846, 0.592, 19.81], [10.091, 0.566, 16.501], [0.381, 0.735, 23.551], [9.625, 4.239, 21.971], [5.623, 7.736, 23.548], [8.68, 0.388, 18.177], [0.382, 4.236, 23.551], [0.583, 6.023, 20.004], [0.379, 7.734, 23.554], [8.928, 8.103, 14.636], [1.528, 5.981, 23.974], [0.618, 9.394, 19.8], [1.528, 2.488, 23.967], [5.89, 4.934, 18.75], [0.643, 3.717, 18.46], [10.069, 4.237, 16.603], [2.964, 5.986, 22.442], [8.214, 9.487, 22.452], [4.331, 2.487, 23.912], [9.9, 4.38, 19.884], [6.772, 2.486, 23.972], [3.209, 0.767, 18.138], [0.648, 1.059, 18.275], [8.216, 2.486, 22.45], [10.134, 7.693, 20.03], [2.963, 2.488, 22.438], [5.48, 2.485, 19.943], [9.034, 2.455, 20.24], [9.626, 7.733, 21.97], [7.914, 6.269, 16.557], [9.602, 7.541, 16.466], [7.36, 9.348, 18.561], [4.373, 7.735, 21.96], [5.089, 4.717, 14.631], [1.113, 5.585, 13.776], [3.891, 3.511, 10.612], [8.908, 7.732, 18.432], [6.139, 7.699, 18.986], [8.468, 9.506, 20.338], [8.112, 2.317, 13.859], [3.124, 5.941, 16.129], [6.972, 6.406, 14.036], [5.698, 3.011, 10.476], [9.299, 7.622, 10.879], [6.974, 2.473, 17.86], [9.249, 2.408, 16.362], [2.553, 7.15, 12.473], [1.939, 2.492, 13.264], [1.925, 9.594, 18.212]]}, "structure_after_r2SCAN": {"cell_angstrom": [10.5, 10.5, 29.0], "elements": "O O O O Si Si O Si Si Si Si O O Si O O O O Si O O O Si O O O Si Si O Si Si Si Si O O O O Si O O O Si O Si O O O O Si O O O O O O Si Si O Si O O O O O Si O O O O Si O O Hf O O O O O O O O O O O O O O Hf O Hf O Hf O O Hf O O O O O Hf Hf O Hf O O O O O Hf O Hf Hf Hf O Hf O Hf O Hf O O O O O O Hf Hf Hf O Hf O O O Hf Hf Hf O O O O Hf Hf O O O Mg O O O Ba Ba Ba O Ba Ba O Ba O Mg", "tags": "1110011010111111010010010010010001010111011110111000001101001110101001011121111211222112221122121211212122222221122212121212111222121121211211121111111111111111", "positions_angstrom": [[8.199, 3.638, 10.214], [8.848, 0.067, 15.054], [9.44, 4.399, 14.783], [1.158, 9.436, 7.102], [10.282, 9.322, 7.908], [6.779, 4.034, 10.927], [4.467, 7.685, 14.658], [3.871, 9.848, 6.416], [5.098, 3.867, 13.266], [7.702, 5.45, 6.367], [3.875, 0.162, 9.304], [4.654, 7.358, 10.781], [1.795, 3.48, 10.693], [7.975, 9.236, 15.141], [7.002, 8.511, 11.261], [4.073, 4.5, 12.212], [6.388, 6.367, 6.168], [0.483, 1.251, 11.342], [8.786, 3.986, 8.76], [4.925, 8.612, 6.246], [10.311, 4.414, 9.016], [4.45, 1.598, 8.737], [5.206, 7.167, 6.929], [5.033, 2.215, 13.422], [5.641, 7.363, 8.494], [8.546, 9.056, 5.328], [5.014, 9.076, 14.134], [4.771, 2.083, 7.224], [7.656, 3.997, 5.633], [1.188, 4.82, 9.759], [1.164, 9.407, 5.49], [3.706, 4.853, 7.824], [9.131, 0.048, 5.731], [4.615, 5.052, 9.168], [3.899, 6.18, 6.888], [6.697, 4.06, 12.584], [9.299, 10.493, 7.36], [1.995, 2.204, 14.932], [4.426, -0.075, 14.776], [6.66, 5.645, 10.505], [9.624, 7.906, 7.447], [1.068, 10.321, 10.726], [4.673, 9.199, 12.536], [4.872, 1.482, 14.901], [5.042, 9.943, 10.106], [0.422, 7.996, 5.082], [2.522, 0.359, 10.155], [9.158, 5.887, 12.681], [5.436, 6.372, 9.766], [3.931, 3.467, 6.992], [6.352, 2.299, 7.092], [4.395, 0.877, 6.181], [0.125, 0.099, 5.024], [2.744, 9.601, 5.231], [6.226, 1.68, 15.688], [1.02, 2.659, 11.974], [9.46, 7.758, 5.812], [1.068, 9.135, 11.748], [7.792, 2.586, 6.438], [8.871, 6.288, 5.592], [0.364, 9.059, 16.932], [3.51, 2.143, 15.534], [1.081, 6.111, 10.627], [8.246, 1.367, 5.449], [5.471, 8.8, 11.183], [8.867, 2.793, 7.65], [10.276, 3.538, 12.479], [2.251, 5.004, 8.523], [7.91, 5.144, 7.973], [10.217, 4.966, 13.435], [3.472, 9.816, 8.004], [0.104, 9.708, 9.452], [2.352, 2.419, 18.087], [3.586, 9.39, 20.467], [1.749, 9.373, 24.099], [8.879, 4.369, 18.347], [1.163, 0.893, 15.305], [6.664, 9.169, 14.208], [3.67, 5.877, 20.428], [6.991, 5.875, 24.102], [7.598, 8.944, 16.691], [0.468, 6.014, 16.693], [2.063, 7.623, 22.282], [9.807, 9.378, 24.05], [9.803, 5.882, 24.057], [1.489, 3.328, 16.035], [3.031, 2.413, 20.25], [5.844, 0.625, 23.671], [4.594, 4.132, 22.089], [8.436, 5.878, 22.58], [3.245, 7.848, 18.201], [4.326, 7.643, 19.762], [4.594, 0.625, 22.084], [7.319, 4.127, 22.286], [7.568, 5.966, 18.606], [7.318, 0.626, 22.286], [3.645, 3.888, 18.068], [4.55, 5.885, 24.047], [6.006, -0.101, 19.03], [8.626, 5.87, 20.445], [5.848, 4.127, 23.674], [4.449, 0.731, 19.926], [7.318, 7.627, 22.289], [4.502, 4.044, 19.878], [2.067, 0.625, 22.282], [9.846, 0.627, 22.096], [9.805, 2.376, 24.051], [6.992, 9.377, 24.102], [2.064, 4.129, 22.276], [3.182, 9.374, 22.566], [4.55, 9.378, 24.039], [9.993, 0.476, 19.906], [10.186, 0.48, 16.593], [0.601, 0.625, 23.677], [9.845, 4.129, 22.097], [5.843, 7.626, 23.675], [8.811, 0.264, 18.278], [0.602, 4.126, 23.678], [0.736, 5.926, 20.066], [0.599, 7.624, 23.68], [8.983, 8.017, 14.745], [1.748, 5.872, 24.1], [0.768, 9.281, 19.881], [1.748, 2.379, 24.093], [6.047, 4.803, 18.881], [0.776, 3.606, 18.536], [10.166, 4.127, 16.696], [3.184, 5.876, 22.569], [8.434, 9.377, 22.578], [4.551, 2.377, 24.038], [10.062, 4.271, 19.991], [6.992, 2.376, 24.098], [3.345, 0.652, 18.242], [0.774, 0.959, 18.347], [8.436, 2.376, 22.577], [10.279, 7.583, 20.135], [3.183, 2.378, 22.564], [5.603, 2.373, 20.056], [9.214, 2.341, 20.361], [9.846, 7.624, 22.096], [8.02, 6.143, 16.675], [9.691, 7.447, 16.562], [7.49, 9.229, 18.693], [4.593, 7.625, 22.086], [5.134, 4.599, 14.671], [1.166, 5.5, 13.803], [3.896, 3.473, 10.621], [9.036, 7.627, 18.532], [6.287, 7.578, 19.126], [8.638, 9.394, 20.454], [8.156, 2.221, 13.963], [3.172, 5.839, 16.209], [7.048, 6.262, 14.203], [5.707, 3.001, 10.455], [9.367, 7.626, 11.019], [7.093, 2.344, 17.978], [9.322, 2.316, 16.457], [2.58, 7.103, 12.525], [1.97, 2.443, 13.298], [2.055, 9.484, 18.287]]}, "run_times": ["melt and quench of 2 cells with the learned potential PET-MAD, 64 runs (160 atoms): 1,938 to 5,224 s each on 4 vCPUs (AMD EPYC, Intel Xeon).", "r²SCAN relaxation, 127 runs (160 atoms): 118 to 1,087 s each on 16 vCPUs (AMD EPYC, Intel Xeon).", "HSE06 single point, 4 runs (160 atoms): 480 to 941 s each on 16 vCPUs (AMD EPYC, Intel Xeon)."]}